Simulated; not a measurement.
{"formula": "KCuCoCl5", "space_group": "C2/c", "property": "band gap", "method": {"name": "HSE06, without phonons or spin–orbit coupling", "program": "dft", "known_error": "In our tests on 44 magnetic insulators of 3d metals, HSE06 missed the measured gap, mostly an edge of absorption, by 0.7 eV on average, and was usually too wide."}, "notes": ["Whether the gap is direct is judged in the zone of the magnetic cell, which is twice as large as the crystal's primitive cell and folds its bands.", "The remaining notes are on the crystal's structure and ground state.", "r²SCAN binds monovalent Cu in halides too weakly against divalent Cu and the metal, by 0.3 to 0.5 eV for each Cu atom in our tests against measurement. So it makes the real CuCl, CuBr and CuI unstable, and halides with less Cu too stable.", "r²SCAN+U+rVV10 can choose the wrong magnetic order, or give one to a crystal that really has none."], "caution": "Some of these results are doubtful; see the notes after them.", "structure": {"cell": {"a": 8.654, "b": 11.108, "c": 8.476, "beta": 108.92}, "sites": [["K", "4e", 0, 0.3591, 0.25], ["Cu", "4a", 0, 0, 0], ["Co", "4e", 0, 0.7006, 0.25], ["Cl", "4e", 0, 0.0741, 0.25], ["Cl", "8f", 0.1242, 0.1798, 0.6077], ["Cl", "8f", 0.1756, 0.4127, 0.9496]], "relaxed_in": "r²SCAN+U+rVV10 (U = 2.3 eV on Co)", "starting_structure": "a calculated one from the Alexandria database"}, "values": {"band_gap_eV": 2.24, "gap_type": "indirect, but nearly direct", "least_direct_gap_eV": 2.26, "sizes_of_the_largest_moments_within_atomic_spheres_μB": {"Co": 2.59, "Cu": 0.66, "Cl": 0.12}}, "ground_state": {"method": "r²SCAN+U+rVV10", "program": "dft", "energy_above_hull_meV_per_atom": 42, "band_gap_eV": 0.78, "magnetic_order": "antiferromagnetic"}, "notes_on_the_results": {"notes": ["Those differ slightly, which adds to the error of any difference between the runs, and can by itself fail a check.", "HSE06's result is from a start with the d or f orbitals filled another way.", "From the usual start a spin shrank or turned over, and the run ended 1 meV per atom higher, with no atom moved.", "The remaining notes are on the crystal's structure and ground state.", "In its magnetic order, a distortion shifts atoms by up to 0.04 Å, which is averaged out in the structure that is given."]}, "run_times": {"this_property": ["HSE06 single point with band energies (32 atoms, 12 k-points, bands at 6 k-points, spin-polarised): 22 min on 32 vCPUs (Intel Xeon).", "PBEsol+U single point, 2 runs (32 atoms, 4 k-points, spin-polarised): 28 to 31 s each on 4 vCPUs (Intel Xeon).", "PBEsol+U search for the lowest filling of the orbitals (32 atoms, 4 k-points, spin-polarised, light settings): 63 s on 4 vCPUs (Intel Xeon).", "HSE06 single point with band energies (32 atoms, 12 k-points, bands at 6 k-points, spin-polarised): 2.9 min on 32 vCPUs (Intel Xeon).", "Together these used 13 vCPU-hours."]}}